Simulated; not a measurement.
{"formula": "Y7Ru2Te2", "space_group": "Imm2", "property": "magnetic moments under pressure", "method": {"name": "r²SCAN, from cells of slightly less and more volume with the shape and atoms relaxed, at 0 K", "program": "dft", "known_error": "In our tests of r²SCAN on three strongly magnetic metals, the net moment's fall with pressure was within 12% of the measured one in two of them, but three times too small in YFe₂, and in 29 crystals whose d ln m/d ln V was 1 or more, another meta-GGA found no magnetic order in half, and typically differed by a factor of two in the rest."}, "notes": ["The values leave out spin–orbit coupling.", "The remaining notes are on the crystal's structure and ground state.", "r²SCAN can give a metal moments that are too large, or that the real one lacks, and can choose the wrong order."], "structure": {"cell": {"a": 3.98, "b": 15.972, "c": 9.331}, "sites": [["Y", "2a", 0, 0, 0], ["Y", "4d", 0, 0.1334, 0.4117], ["Y", "4d", 0, 0.3155, 0.621], ["Y", "4d", 0, 0.3493, 0.2565], ["Ru", "4d", 0, 0.2407, 0.9274], ["Te", "2a", 0, 0, 0.6627], ["Te", "2b", 0, 0.5, 0.7593]], "relaxed_in": "r²SCAN", "starting_structure": "a calculated one from the Open Quantum Materials Database"}, "values": {"log_moment_slope_with_log_volume": 1.47, "hydrostatic_bulk_modulus_GPa": 64.1}, "ground_state": {"method": "r²SCAN", "program": "dft", "energy_above_hull_meV_per_atom": 2, "magnetic_order": "ferromagnetic"}, "notes_on_the_results": {"notes": ["With 2% less and more volume (steps of 0.02 in ln V), and the shape and atoms relaxed, in the same magnetic order, the pressure changes by +1.34 and −1.22 GPa, which is a bulk modulus of 64.1 GPa. Each 1% of volume changes a by 0.25%, b by 0.38% and c by 0.37%.", "The integral of the spin density's size, which is 0.19 μB per atom, changes by −2.86% when squeezed and by +3.01% when stretched, so d ln m/d ln V is 1.47. The net moment changes by −0.027 and +0.029 μB per formula unit."]}, "run_times": {"this_property": ["r²SCAN relaxation in a fixed cell, 8 runs (11 atoms, 320 k-points, spin-polarised): from 81 s (3 steps) to 2.7 min (5 steps) on 16 vCPUs (AMD EPYC), summing to 15 min."]}}